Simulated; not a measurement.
{"series": "Core levels after adsorption of compounds of Mo on bare monoclinic HfO₂(-111)", "what_changes": "the ligands", "about": "These values are gathered from the members' own records, and the series may have further members that aren't given here. A pair of members is compared in the methods that have both. The methods disagree on it if two put it in opposite orders, each by more than any stated margin, and it's otherwise too close to tell if one is within that margin. Signs are counted likewise. A percentage is null where the mean size is within the margin. Agreement between methods doesn't show that they're right.", "quantities": [{"quantity": "Mo 3d5/2 binding energy from the clean face's vacuum level, in eV", "methods_and_checks": ["Plane-wave PAW DFT in VASP 6.6.1, as the difference of total energies with and without a core hole, corrected on a surface for the hole's periodic images. Each functional takes the same structure, which r²SCAN+rVV10 in our DFT code relaxed, mostly from a learned potential's proposal. Each element's binding energies are tied to one measured line, so the functionals' agreement on their size shows little, and it's their changes between members that test them. The runs have a frozen core, and on our test molecules r²SCAN's 2p shifts of Al, Si, P and S were on average 6 to 7% larger than all-electron PySCF's, by up to 0.6 eV, and some metals' were off by as large a share or more. A small shift whose initial- and final-state parts nearly cancel can be off by a larger one. A member with unlike atoms of an element gives the sort that its note names. Unless the quantity names an element, that atom can be of another element from one member to the next, as the one that binds comes first. Outside metals each face has its own zero, its vacuum level, so a change of binding energy between faces includes that of their potentials, and spectra wouldn't show it as it stands. Members can differ in their site and coverage, and their own records have the known errors."], "members": [{"member": "MoO2Cl2", "note": "3d5/2 of Mo in MoO2Cl2, bonded to 2 O and 2 Cl, and to 2 O of the surface; its own record has a doubt; its sort is unchecked against measurements. Its energy was slow to settle, probably as electrons drifted into a level that the hole pulls down, so every functional's value may include some or all of that transfer.", "r²SCAN": 237.6, "HSE06": 238.41, "PBEsol": 237.09}, {"member": "MoOCl4", "note": "3d5/2 of Mo in MoOCl4, bonded to O and 4 Cl, and to O of the surface; its own record has a doubt; its sort is unchecked against measurements. Its energy was slow to settle, probably as electrons drifted into a level that the hole pulls down, so every functional's value may include some or all of that transfer. Its values, but for PBEsol's, are from a second start, which stops sooner, with less transfer of electrons, and where a transfer is real the first may be the better.", "r²SCAN": 237.92, "HSE06": 238.77, "PBEsol": 237.34}, {"member": "Mo(CO)6", "note": "", "r²SCAN": 233.15, "HSE06": 233.22, "PBEsol": 233.05}], "agreement": {"margin": 0.1, "all methods": {"on_each_member's_sign": {"agree": 3, "disagree": 0}, "on_each_pair's_order": {"agree": 3, "disagree": 0}}, "HSE06 against r²SCAN": {"on_each_member's_sign": {"agree": 3, "disagree": 0}, "on_each_pair's_order": {"agree": 3, "disagree": 0}, "mean_difference": 0.577, "mean_absolute_difference_as_percent_of_the_mean_size": 0.2, "mean_absolute_difference_in_changes_between_members_as_percent_of_their_mean_size": 16.4}, "PBEsol against r²SCAN": {"on_each_member's_sign": {"agree": 3, "disagree": 0}, "on_each_pair's_order": {"agree": 3, "disagree": 0}, "mean_difference": -0.397, "mean_absolute_difference_as_percent_of_the_mean_size": 0.2, "mean_absolute_difference_in_changes_between_members_as_percent_of_their_mean_size": 10.1}}}, {"quantity": "shift of the named atom's line from the free molecule's, in eV", "methods_and_checks": ["Plane-wave PAW DFT in VASP 6.6.1, as the difference of total energies with and without a core hole, corrected on a surface for the hole's periodic images. Each functional takes the same structure, which r²SCAN+rVV10 in our DFT code relaxed, mostly from a learned potential's proposal. Each element's binding energies are tied to one measured line, so the functionals' agreement on their size shows little, and it's their changes between members that test them. The runs have a frozen core, and on our test molecules r²SCAN's 2p shifts of Al, Si, P and S were on average 6 to 7% larger than all-electron PySCF's, by up to 0.6 eV, and some metals' were off by as large a share or more. A small shift whose initial- and final-state parts nearly cancel can be off by a larger one. A member with unlike atoms of an element gives the sort that its note names. Unless the quantity names an element, that atom can be of another element from one member to the next, as the one that binds comes first. Outside metals each face has its own zero, its vacuum level, so a change of binding energy between faces includes that of their potentials, and spectra wouldn't show it as it stands. Members can differ in their site and coverage, and their own records have the known errors."], "members": [{"member": "MoO2Cl2", "note": "3d5/2 of Mo in MoO2Cl2, bonded to 2 O and 2 Cl, and to 2 O of the surface; counted from free MoO2Cl2's Mo bonded to 2 O and 2 Cl; its own record has a doubt; its sort is unchecked against measurements. Its energy was slow to settle, probably as electrons drifted into a level that the hole pulls down, so every functional's value may include some or all of that transfer.", "r²SCAN": -2.01, "HSE06": -1.86, "PBEsol": -2.05}, {"member": "MoOCl4", "note": "3d5/2 of Mo in MoOCl4, bonded to O and 4 Cl, and to O of the surface; counted from free MoOCl4's Mo bonded to O and 4 Cl; its own record has a doubt; its sort is unchecked against measurements. Its energy was slow to settle, probably as electrons drifted into a level that the hole pulls down, so every functional's value may include some or all of that transfer. Its values, but for PBEsol's, are from a second start, which stops sooner, with less transfer of electrons, and where a transfer is real the first may be the better.", "r²SCAN": -2.16, "HSE06": -2.02, "PBEsol": -2.19}, {"member": "Mo(CO)6", "note": "", "r²SCAN": -1.7, "HSE06": -1.63, "PBEsol": -1.74}], "agreement": {"margin": 0.1, "all methods": {"on_each_member's_sign": {"agree": 3, "disagree": 0}, "on_each_pair's_order": {"agree": 3, "disagree": 0}}, "HSE06 against r²SCAN": {"on_each_member's_sign": {"agree": 3, "disagree": 0}, "on_each_pair's_order": {"agree": 3, "disagree": 0}, "mean_difference": 0.12, "mean_absolute_difference_as_percent_of_the_mean_size": 6.1, "mean_absolute_difference_in_changes_between_members_as_percent_of_their_mean_size": 17.4}, "PBEsol against r²SCAN": {"on_each_member's_sign": {"agree": 3, "disagree": 0}, "on_each_pair's_order": {"agree": 3, "disagree": 0}, "mean_difference": -0.0367, "mean_absolute_difference_as_percent_of_the_mean_size": 1.9, "mean_absolute_difference_in_changes_between_members_as_percent_of_their_mean_size": 2.2}}}, {"quantity": "Cl 2p3/2 binding energy from the clean face's vacuum level, in eV", "methods_and_checks": ["Plane-wave PAW DFT in VASP 6.6.1, as the difference of total energies with and without a core hole, corrected on a surface for the hole's periodic images. Each functional takes the same structure, which r²SCAN+rVV10 in our DFT code relaxed, mostly from a learned potential's proposal. Each element's binding energies are tied to one measured line, so the functionals' agreement on their size shows little, and it's their changes between members that test them. The runs have a frozen core, and on our test molecules r²SCAN's 2p shifts of Al, Si, P and S were on average 6 to 7% larger than all-electron PySCF's, by up to 0.6 eV, and some metals' were off by as large a share or more. A small shift whose initial- and final-state parts nearly cancel can be off by a larger one. A member with unlike atoms of an element gives the sort that its note names. Unless the quantity names an element, that atom can be of another element from one member to the next, as the one that binds comes first. Outside metals each face has its own zero, its vacuum level, so a change of binding energy between faces includes that of their potentials, and spectra wouldn't show it as it stands. Members can differ in their site and coverage, and their own records have the known errors."], "members": [{"member": "MoO2Cl2", "note": "2p3/2 of Cl in MoO2Cl2, bonded to Mo, and to Hf of the surface; its sort is unchecked against measurements", "r²SCAN": 203.88, "HSE06": 203.95, "PBEsol": 203.93}, {"member": "MoOCl4", "note": "2p3/2 of Cl in MoOCl4, bonded to Mo, and to Hf of the surface; the mean of 1 at 203.48 and 1 at 203.76 in r²SCAN; its sort is unchecked against measurements", "r²SCAN": 203.62, "HSE06": 203.67, "PBEsol": 203.66}], "agreement": {"margin": 0.1, "all methods": {"on_each_member's_sign": {"agree": 2, "disagree": 0}, "on_each_pair's_order": {"agree": 1, "disagree": 0}}, "HSE06 against r²SCAN": {"on_each_member's_sign": {"agree": 2, "disagree": 0}, "on_each_pair's_order": {"agree": 1, "disagree": 0}, "mean_difference": 0.06, "mean_absolute_difference_as_percent_of_the_mean_size": 0.0, "mean_absolute_difference_in_changes_between_members_as_percent_of_their_mean_size": 7.7}, "PBEsol against r²SCAN": {"on_each_member's_sign": {"agree": 2, "disagree": 0}, "on_each_pair's_order": {"agree": 1, "disagree": 0}, "mean_difference": 0.045, "mean_absolute_difference_as_percent_of_the_mean_size": 0.0, "mean_absolute_difference_in_changes_between_members_as_percent_of_their_mean_size": 3.8}}}, {"quantity": "O 1s binding energy from the clean face's vacuum level, in eV", "methods_and_checks": ["Plane-wave PAW DFT in VASP 6.6.1, as the difference of total energies with and without a core hole, corrected on a surface for the hole's periodic images. Each functional takes the same structure, which r²SCAN+rVV10 in our DFT code relaxed, mostly from a learned potential's proposal. Each element's binding energies are tied to one measured line, so the functionals' agreement on their size shows little, and it's their changes between members that test them. The runs have a frozen core, and on our test molecules r²SCAN's 2p shifts of Al, Si, P and S were on average 6 to 7% larger than all-electron PySCF's, by up to 0.6 eV, and some metals' were off by as large a share or more. A small shift whose initial- and final-state parts nearly cancel can be off by a larger one. A member with unlike atoms of an element gives the sort that its note names. Unless the quantity names an element, that atom can be of another element from one member to the next, as the one that binds comes first. Outside metals each face has its own zero, its vacuum level, so a change of binding energy between faces includes that of their potentials, and spectra wouldn't show it as it stands. Members can differ in their site and coverage, and their own records have the known errors."], "members": [{"member": "MoO2Cl2", "note": "1s of O in MoO2Cl2, bonded to Mo, and to Hf of the surface; its sort is unchecked against measurements", "r²SCAN": 536.05, "HSE06": 536.08, "PBEsol": 536.14}, {"member": "MoOCl4", "note": "1s of O in MoOCl4, bonded to Mo; its own record has a doubt; its sort is unchecked against measurements. Its energy was slow to settle, probably as electrons drifted into a level that the hole pulls down, so every functional's value may include some or all of that transfer.", "r²SCAN": 536.79, "HSE06": 536.97, "PBEsol": 536.77}, {"member": "Mo(CO)6", "note": "", "r²SCAN": 537.53, "HSE06": 537.5, "PBEsol": 537.55}], "agreement": {"margin": 0.1, "all methods": {"on_each_member's_sign": {"agree": 3, "disagree": 0}, "on_each_pair's_order": {"agree": 3, "disagree": 0}}, "HSE06 against r²SCAN": {"on_each_member's_sign": {"agree": 3, "disagree": 0}, "on_each_pair's_order": {"agree": 3, "disagree": 0}, "mean_difference": 0.06, "mean_absolute_difference_as_percent_of_the_mean_size": 0.0, "mean_absolute_difference_in_changes_between_members_as_percent_of_their_mean_size": 14.2}, "PBEsol against r²SCAN": {"on_each_member's_sign": {"agree": 3, "disagree": 0}, "on_each_pair's_order": {"agree": 3, "disagree": 0}, "mean_difference": 0.03, "mean_absolute_difference_as_percent_of_the_mean_size": 0.0, "mean_absolute_difference_in_changes_between_members_as_percent_of_their_mean_size": 7.4}}}, {"quantity": "shift from the substrate's own line, of a surface atom that the species has changed, in eV", "methods_and_checks": ["Plane-wave PAW DFT in VASP 6.6.1, as the difference of total energies with and without a core hole, corrected on a surface for the hole's periodic images. Each functional takes the same structure, which r²SCAN+rVV10 in our DFT code relaxed, mostly from a learned potential's proposal. Each element's binding energies are tied to one measured line, so the functionals' agreement on their size shows little, and it's their changes between members that test them. The runs have a frozen core, and on our test molecules r²SCAN's 2p shifts of Al, Si, P and S were on average 6 to 7% larger than all-electron PySCF's, by up to 0.6 eV, and some metals' were off by as large a share or more. A small shift whose initial- and final-state parts nearly cancel can be off by a larger one. A member with unlike atoms of an element gives the sort that its note names. Unless the quantity names an element, that atom can be of another element from one member to the next, as the one that binds comes first. Outside metals each face has its own zero, its vacuum level, so a change of binding energy between faces includes that of their potentials, and spectra wouldn't show it as it stands. Members can differ in their site and coverage, and their own records have the known errors."], "members": [{"member": "MoO2Cl2", "note": "4f7/2 of surface Hf bonded to 6 O, and to O of the species; its sort is unchecked against measurements", "r²SCAN": -0.05, "HSE06": -0.04, "PBEsol": -0.06}, {"member": "MoOCl4", "note": "4f7/2 of surface Hf bonded to 6 O, and to Cl of the species; its sort is unchecked against measurements", "r²SCAN": 0.06, "HSE06": 0.08, "PBEsol": 0.03}, {"member": "MoF6", "note": "4f7/2 of surface Hf bonded to 6 O, and to F of the species; the mean of 1 at -0.05 and 2 at 0.26 in r²SCAN; its sort is unchecked against measurements", "r²SCAN": 0.15, "HSE06": 0.19, "PBEsol": 0.14}, {"member": "Mo(CO)6", "note": "4f7/2 of surface Hf bonded to 6 O, and to O of the species; its sort is unchecked against measurements", "r²SCAN": 0.06, "HSE06": 0.09, "PBEsol": 0.04}], "agreement": {"margin": 0.1, "all methods": {"on_each_member's_sign": {"agree": 1, "disagree": 0, "too_close_to_tell": 3}, "on_each_pair's_order": {"agree": 1, "disagree": 0, "too_close_to_tell": 5}}, "HSE06 against r²SCAN": {"on_each_member's_sign": {"agree": 1, "disagree": 0, "too_close_to_tell": 3}, "on_each_pair's_order": {"agree": 3, "disagree": 0, "too_close_to_tell": 3}, "mean_difference": 0.025, "mean_absolute_difference_as_percent_of_the_mean_size": null, "mean_absolute_difference_in_changes_between_members_as_percent_of_their_mean_size": null}, "PBEsol against r²SCAN": {"on_each_member's_sign": {"agree": 1, "disagree": 0, "too_close_to_tell": 3}, "on_each_pair's_order": {"agree": 1, "disagree": 0, "too_close_to_tell": 5}, "mean_difference": -0.0175, "mean_absolute_difference_as_percent_of_the_mean_size": null, "mean_absolute_difference_in_changes_between_members_as_percent_of_their_mean_size": null}}}]}